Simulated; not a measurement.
{"formula": "Nb2C", "space_group": "Pnma", "property": "relaxed structure and ground state", "method": {"name": "PBE", "program": "dft", "in_general": "The crystal is relaxed with density functional theory in a plane-wave PAW code, using PBE, a GGA functional, with spin. DFT starts from a learned potential's guess (PET-MAD or PET-OMat) where that lies near the starting structure, and from the starting structure too where the guess goes far. A few collinear magnetic orders are tried wherever a moment survives, and the relaxation keeps the starting symmetry unless such an order lowers it. All this is at 0 K, for perfectly ordered crystals, without zero-point energy, spin–orbit coupling, a Hubbard U or long-range dispersion forces.", "caveats": ["This is the form with its C ordered in Pnma. Other orderings have been reported."]}, "values": {"volume_Å3_per_atom": 14.13, "density_g_per_cm3": 7.75, "formation_energy_eV_per_atom": -0.517, "band_gap_eV": 0.0, "magnetic_order": "none"}, "structure": {"cell": {"a": 10.963, "b": 3.1, "c": 4.989}, "sites": [["Nb", "4c", 0.0452, 0.25, 0.2453], ["Nb", "4c", 0.2038, 0.25, 0.7371], ["C", "4c", 0.3752, 0.25, 0.4916]], "relaxed_in": "PBE", "starting_structure": "a calculated one from the Materials Project", "before_relaxation": {"space_group": "Pnma", "cell": {"a": 11.036, "b": 3.106, "c": 4.992}, "sites": [["Nb", "4c", 0.0463, 0.25, 0.2464], ["Nb", "4c", 0.203, 0.25, 0.7335], ["C", "4c", 0.3755, 0.25, 0.4896]]}}, "notes_on_the_results": {"notes": ["Relaxed Nb₂C: space group Pnma, 12 atoms in the primitive cell, 14.13 Å³ per atom, 7.75 g/cm³", "Neighbours: Nb1 has 3 C (2 at 2.18 and 1 at 2.21 Å) and 12 Nb at 3.01 to 3.16 Å. Nb2 has 3 C (2 at 2.18 and 1 at 2.24 Å) and 12 Nb at 3.01 to 3.16 Å. C has 6 Nb (4 at 2.18, 1 at 2.21 and 1 at 2.24 Å) [CNb₆ octahedron].", "Formation energy: −0.517 eV per atom, from bcc Nb (space group Im-3m) and graphite (space group P6_3/mmc).", "Magnetism: no moments. No lower state came from starting with parallel spins.", "Band gap (PBE): none, as the valence and conduction bands overlap, by at least 0.62 eV. The density of states at the Fermi level, averaged over about 0.1 eV, is 0.27 per eV per atom."]}, "run_times": {"this_calculation": ["PBE single point, 5 runs (12 atoms): from 8 s (216 k-points, light settings) to 18 s (216 k-points, spin-polarised, light settings) on 4 vCPUs (Intel Xeon), summing to 67 s.", "PBE relaxation (12 atoms, 240 k-points, 5 steps): 8 s on 16 vCPUs (AMD EPYC).", "PBE single point with band energies, 2 runs (12 atoms, 264 k-points): 6 s (bands at 246 k-points) and 21 s (bands at 759 k-points) on 16 vCPUs (AMD EPYC).", "PBE single point with band energies, 2 runs (12 atoms, 264 k-points): 14 s (bands at 30 k-points) and 20 s (bands at 62 k-points) on 4 vCPUs (Intel Xeon).", "Together these used 16 vCPU-minutes."]}}